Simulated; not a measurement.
{"formula": "SrIn2O4", "space_group": "Pnma", "property": "Raman spectrum", "method": {"name": "harmonic modes at Γ, from force constants, Born charges and Raman tensors by perturbation theory in r²SCAN, with Placzek's formula for a powder's areas at 532 nm and 300 K, off resonance", "program": "The DFT code, with our own scripts for the modes, their symmetries and their areas", "known_error": "In our tests on 40 insulators, half of 110 measured Raman lines were met within 1.4%, and nine in ten within 7%; the line of largest area was the one that is measured strongest in 8 of 10 crystals (whose spectra we took from memory), and no efficiency was set against a measured one."}, "notes": ["Strongest means of largest area. Widths aren't calculated, and a narrow line may stand taller.", "Only a few kinds of bond are examined in naming a mode's motion, so it may also stretch others.", "The remaining notes are on the crystal's structure and ground state.", "The gap in r²SCAN is typically 20 to 30% too narrow, by our tests."], "caution": "Some of these results are doubtful; see the notes after them.", "values": {"lines_allowed_by_symmetry": 42, "strongest_line_cm-1": 529, "strongest_line_percent_of_area": 30, "strongest_line_efficiency_1e-9_per_cm_per_sr": 58, "total_efficiency_1e-9_per_cm_per_sr": 190, "lines": [{"frequency_cm-1": 81, "symmetry": "Ag", "area_percent_of_strongest": 15, "kinetic_energy_and_motion": "In 69%, Sr 20%"}, {"frequency_cm-1": 90, "symmetry": "B1g", "area_percent_of_strongest": 3, "kinetic_energy_and_motion": "In 55%, Sr 36%"}, {"frequency_cm-1": 99, "symmetry": "B3g", "area_percent_of_strongest": 2, "kinetic_energy_and_motion": "Sr 86%"}, {"frequency_cm-1": 104, "symmetry": "B1g", "area_percent_of_strongest": 3, "kinetic_energy_and_motion": "Sr 56%, In 41%"}, {"frequency_cm-1": 106, "symmetry": "B3g", "area_percent_of_strongest": 4, "kinetic_energy_and_motion": "In 88%"}, {"frequency_cm-1": 112, "symmetry": "B2g", "area_percent_of_strongest": "<1", "kinetic_energy_and_motion": "In 59%, Sr 37%"}, {"frequency_cm-1": 118, "symmetry": "Ag", "area_percent_of_strongest": "<1", "kinetic_energy_and_motion": "Sr 73%, In 23%"}, {"frequency_cm-1": 119, "symmetry": "B3g", "area_percent_of_strongest": 3, "kinetic_energy_and_motion": "In 87%"}, {"frequency_cm-1": 124, "symmetry": "B1g", "area_percent_of_strongest": "<1", "kinetic_energy_and_motion": "In 88%"}, {"frequency_cm-1": 128, "symmetry": "B2g", "area_percent_of_strongest": "<1", "kinetic_energy_and_motion": "In 62%, Sr 33%"}, {"frequency_cm-1": 142, "symmetry": "Ag", "area_percent_of_strongest": 3, "kinetic_energy_and_motion": "Sr 51%, In 45%"}, {"frequency_cm-1": 160, "symmetry": "B2g", "area_percent_of_strongest": "<1", "kinetic_energy_and_motion": "Sr 46%, In 34%, O 20%"}, {"frequency_cm-1": 188, "symmetry": "Ag", "area_percent_of_strongest": 17, "kinetic_energy_and_motion": "In 89%"}, {"frequency_cm-1": 192, "symmetry": "B2g", "area_percent_of_strongest": "<1", "kinetic_energy_and_motion": "Sr 59%, In 35%"}, {"frequency_cm-1": 203, "symmetry": "Ag", "area_percent_of_strongest": 3, "kinetic_energy_and_motion": "In 50%, O 31%, Sr 19%"}, {"frequency_cm-1": 203, "symmetry": "B2g", "area_percent_of_strongest": 1, "kinetic_energy_and_motion": "In 73%, O 23%"}, {"frequency_cm-1": 221, "symmetry": "B2g", "area_percent_of_strongest": 3, "kinetic_energy_and_motion": "O 54%, In 33%"}, {"frequency_cm-1": 229, "symmetry": "Ag", "area_percent_of_strongest": 25, "kinetic_energy_and_motion": "In 45%, O 34%, Sr 21%"}, {"frequency_cm-1": 235, "symmetry": "B2g", "area_percent_of_strongest": "<1", "kinetic_energy_and_motion": "In 78%, O 21%"}, {"frequency_cm-1": 259, "symmetry": "Ag", "area_percent_of_strongest": 2, "kinetic_energy_and_motion": "O 55%, In 35%"}, {"frequency_cm-1": 313, "symmetry": "Ag", "area_percent_of_strongest": 21, "kinetic_energy_and_motion": "O 69%, In 29%"}, {"frequency_cm-1": 322, "symmetry": "B1g", "area_percent_of_strongest": 10, "kinetic_energy_and_motion": "O 95%; stretches In–O"}, {"frequency_cm-1": 322, "symmetry": "B3g", "area_percent_of_strongest": "<1", "kinetic_energy_and_motion": "O 95%; stretches In–O"}, {"frequency_cm-1": 346, "symmetry": "B2g", "area_percent_of_strongest": 1, "kinetic_energy_and_motion": "O 95%; stretches In–O"}, {"frequency_cm-1": 347, "symmetry": "B3g", "area_percent_of_strongest": 9, "kinetic_energy_and_motion": "O 99%; stretches In–O"}, {"frequency_cm-1": 353, "symmetry": "B1g", "area_percent_of_strongest": "<1", "kinetic_energy_and_motion": "O 98%; stretches In–O"}, {"frequency_cm-1": 354, "symmetry": "Ag", "area_percent_of_strongest": 13, "kinetic_energy_and_motion": "O 98%; stretches In–O"}, {"frequency_cm-1": 376, "symmetry": "B1g", "area_percent_of_strongest": 2, "kinetic_energy_and_motion": "O 96%; stretches In–O"}, {"frequency_cm-1": 376, "symmetry": "B2g", "area_percent_of_strongest": 7, "kinetic_energy_and_motion": "O 96%; stretches In–O"}, {"frequency_cm-1": 384, "symmetry": "Ag", "area_percent_of_strongest": 25, "kinetic_energy_and_motion": "O 95%; stretches In–O"}, {"frequency_cm-1": 385, "symmetry": "B3g", "area_percent_of_strongest": 11, "kinetic_energy_and_motion": "O 96%; stretches In–O"}, {"frequency_cm-1": 413, "symmetry": "B2g", "area_percent_of_strongest": "<1", "kinetic_energy_and_motion": "O 94%"}, {"frequency_cm-1": 423, "symmetry": "B3g", "area_percent_of_strongest": "<1", "kinetic_energy_and_motion": "O 93%; stretches In–O"}, {"frequency_cm-1": 427, "symmetry": "B1g", "area_percent_of_strongest": "<1", "kinetic_energy_and_motion": "O 94%; stretches In–O"}, {"frequency_cm-1": 428, "symmetry": "Ag", "area_percent_of_strongest": 12, "kinetic_energy_and_motion": "O 96%; stretches In–O"}, {"frequency_cm-1": 470, "symmetry": "B2g", "area_percent_of_strongest": "<1", "kinetic_energy_and_motion": "O 96%; stretches In–O"}, {"frequency_cm-1": 476, "symmetry": "Ag", "area_percent_of_strongest": 22, "kinetic_energy_and_motion": "O 99%; stretches In–O"}, {"frequency_cm-1": 527, "symmetry": "B2g", "area_percent_of_strongest": "<1", "kinetic_energy_and_motion": "O 96%; stretches In–O"}, {"frequency_cm-1": 529, "symmetry": "Ag", "area_percent_of_strongest": 100, "kinetic_energy_and_motion": "O 99%; stretches In–O"}, {"frequency_cm-1": 549, "symmetry": "B2g", "area_percent_of_strongest": "<1", "kinetic_energy_and_motion": "O 95%; stretches In–O"}, {"frequency_cm-1": 597, "symmetry": "Ag", "area_percent_of_strongest": 5, "kinetic_energy_and_motion": "O 96%; stretches In–O"}, {"frequency_cm-1": 604, "symmetry": "B2g", "area_percent_of_strongest": 1, "kinetic_energy_and_motion": "O 95%; stretches In–O"}], "optical_modes_by_where_symmetry_allows_them": {"Raman": "14Ag + 7B1g + 14B2g + 7B3g", "infrared": "13B1u + 6B2u + 13B3u", "neither Raman nor infrared": "7Au"}, "mean_electronic_permittivity": 4.18}, "structure": {"cell": {"a": 9.85, "b": 3.276, "c": 11.531}, "sites": [["Sr", "4c", 0.2442, 0.25, 0.1526], ["In", "4c", 0.0695, 0.25, 0.3887], ["In", "4c", 0.0812, 0.25, 0.8939], ["O", "4c", 0.0805, 0.25, 0.5745], ["O", "4c", 0.2933, 0.25, 0.8334], ["O", "4c", 0.3792, 0.25, 0.5211], ["O", "4c", 0.4773, 0.25, 0.2828]], "relaxed_in": "r²SCAN", "starting_structure": "a measured one from the Crystallography Open Database"}, "ground_state": {"method": "r²SCAN", "program": "dft", "energy_above_hull_meV_per_atom": 0, "magnetic_order": "none"}, "notes_on_the_results": {"notes": ["In the vibration at 529 cm⁻¹, with the largest move of an atom taken as 0.1 Å, the first-order changes of length include −0.02 to +0.09 Å for In–O (2.15 to 2.25 Å long, and changing most at 2.15) and −0.07 to +0.01 Å for Sr–O (2.54 to 2.74 Å long, and changing most at 2.54).", "With a least direct gap of only 2.65 eV in r²SCAN, the Raman strengths are rough, and in our test a gap of 1.2 eV gave ZnO the wrong strongest line. They grow fast as a gap narrows, so any error in the gap shows in them, and a laser of 2.33 eV that is near the real gap, or above it, gives other strengths, by resonance.", "A separate calculation of its harmonic spectrum, by frozen waves, found no imaginary mode at its own wavevectors."]}, "run_times": {"this_property": ["r²SCAN DFPT Γ-point phonons, permittivity and Born charges with their ground state (28 atoms, 48 k-points, further k-points of its own for the field's response): 22 min on 4 vCPUs (Intel Xeon Platinum 8259CL).", "r²SCAN DFPT Raman tensors and χ⁽²⁾ with their ground state (28 atoms, 42 k-points, 72-point k-mesh for the density and further k-points of its own for the field's response): 5.3 min on 16 vCPUs (AMD EPYC).", "Together these used 2.8 vCPU-hours."]}}